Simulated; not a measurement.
{"formula": "La2SF4", "space_group": "P4_2/mnm", "property": "band gap", "method": {"name": "HSE06, without phonons or spin–orbit coupling, but for the values that name the coupling", "program": "dft", "known_error": "In our tests on crystals other than halides to which it gave 4 to 6 eV, HSE06 missed 14 measured band gaps by 0.4 eV on average, nearly always too narrow, and 28 edges of absorption by as much, either way."}, "caution": "The crystal's structure or ground state is in some doubt; see the notes after the results.", "values": {"band_gap_eV": 5.17, "gap_type": "direct", "valence_top_at": "Γ", "conduction_bottom_at": "Γ", "least_direct_gap_eV": 5.17, "band_gap_with_spin_orbit_eV": 5.17}, "structure": {"cell": {"a": 7.479, "c": 3.999}, "sites": [["La", "4f", 0.2804, 0.2804, 0], ["S", "2a", 0, 0, 0], ["F", "8i", 0.1671, 0.5894, 0]], "relaxed_in": "r²SCAN", "starting_structure": "a calculated one from the Alexandria database"}, "ground_state": {"method": "r²SCAN", "program": "dft", "energy_above_hull_meV_per_atom": 6, "band_gap_eV": 4.16, "magnetic_order": "none"}, "notes_on_the_results": {"notes": ["Spin–orbit coupling doesn't change the gap in r²SCAN on this structure, and so is taken not to change HSE06's.", "The remaining notes are on the crystal's structure and ground state.", "Another structure of this formula, one from OQMD in space group R-3m, lies 6 meV per atom below the crystal."]}, "run_times": {"this_property": ["HSE06 single point with band energies (14 atoms, 45 k-points, bands at 6 k-points): 16 s on 16 vCPUs (AMD EPYC).", "r²SCAN+SOC single point with band energies (14 atoms, 54 k-points, with a search for the band edges over many further k-points): 9 s on 16 vCPUs (AMD EPYC).", "Together these used 6.7 vCPU-minutes.", "Of these, the runs added for a study of the band edges with spin–orbit coupling (methods run: r²SCAN+SOC) used 2.4 vCPU-minutes.", "A calculation may also rest on runs that weren't added for it."]}}